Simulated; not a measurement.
{"fragment": "CO", "formula": "CO", "covered_by": "Si*, 14 in the cell, or 14.4 a nm²", "face": "CsCl-type RuSi(110)", "about": "Part of a network of reactions for the thermal atomic layer deposition of RuSi on itself. The slab was cut from the crystal at rev-vdW-DF2's lattice (a = 2.931 Å), and is 6.3 Å thick, with its lowest 50% of atoms held and Ru and Si outermost. In rev-vdW-DF2 it had the lowest surface energy of 8 endings of 5 low-index faces that aren't polar, each in its smallest cell, at chemical potentials midway between those of the film's equilibria with its two neighbouring solids. In rev-vdW-DF2's tests of this slab with Cl, CO and an adatom, a finer k-mesh than the energies' moved an energy of adsorption by up to 0.03 eV (1.5%), a wider cell (where the site was the same) by 0.02 eV (1.1%), and more held layers by 0.04 eV (2.2%), where the percentages are of those energies' mean size. The film is taken to be this form of the crystal, though it may grow in another, or be amorphous.", "method": "Plane-wave PAW DFT in our DFT code. rev-vdW-DF2 made the structures and vibrations, from starts that learned potentials proposed, and r²SCAN+rVV10, optB88-vdW and RPBE are single points on those structures. optB88-vdW is close kin to rev-vdW-DF2, so their agreement shows little. RPBE has no dispersion, so it binds large fragments too weakly, to the slab and to each other. A star marks what is adsorbed. Energies are electronic, with no zero-point energy unless they say so. PET-MAD ran with D3 dispersion. The slab is Ru32Si32, with its lowest 32 atoms held, in a cell of 0.97 nm² by 25 Å, with a dipole correction. Its k-mesh is 2×2 shifted for structures and 3×3 for energies, which are extrapolated from a Gaussian smearing of 0.2 eV. Each energy had a search for lower electronic states. rev-vdW-DF2's also tested for a magnet, and the other methods have spin only where it found one. In a bond or a structure the slab's atoms are marked (s) and the layer's (l), and z is from the slab's highest atom under the layer alone. Atoms count as bonded within 1.22 times the sum of their covalent radii plus 0.1 Å, and hollows of different stacking aren't told apart. Wavenumbers are with the slab held still, so by the reduced mass the stretch of a bond to one of its atoms is too low, by up to about half where that atom is much the lighter. The layer is held still too, so the stretch of a heavy atom's bond to one of its light atoms can be several times too low. The layer serves as the surface. Its atoms stay near their places in the lowest arrangement found in which all touch the slab, and none of the slab's moves by over about 1.8 Å. Each energy is taken against that layer alone. Whatever the equation names is added to the whole layer. Whether such a layer would form, or last at a process's temperature, isn't tested here.", "the_layer_alone_in_rev-vdW-DF2": {"copies_by_their_bonds": {"Si to 1 Ru and 1 Si": 10, "Si to 2 Ru and 1 Si": 4}, "contacts_of_bonding_length_between_copies": {"Si–Si": 22}}, "known_errors": ["Against 9 binding energies of H, O and small molecules on Ru, Rh and Ir, derived from measurements, the mean absolute error was 0.33 eV (29% of the mean size) in rev-vdW-DF2, 0.49 (43%) in r²SCAN+rVV10, 0.33 (29%) in optB88-vdW and 0.29 (25%) in RPBE. In rev-vdW-DF2, all of them were too strong. RPBE's error is mostly that of NH₃ and two alkanes, which it binds too weakly or not at all. In rev-vdW-DF2, 7 differences between them of over 0.2 eV (0.61 on average) were 25% off, and 100% had the right sign. So rev-vdW-DF2 missed our pass mark (0.2 eV and 25%, with differences under 50% off and 85% right in sign). Trends between faces are barely tested. No measured case had a halogen, a precursor or a large ligand, or was on Mo or a compound.", "That check is of clean faces. Among spectators only two values were checked, water's binding among O on Ru and CO's barrier to burning among O on Rh (with 0.44 of a layer, against the measured 0.5), and the mean absolute error was 0.18 eV (20% of the mean size) in rev-vdW-DF2, 0.33 (37%) in r²SCAN+rVV10, 0.18 (21%) in optB88-vdW and 0.27 (30%) in RPBE. These are too few for a pass.", "A lower arrangement may exist. A fragment that is no step's reactant has seldom had such a start.", "Of 161 random states and tops on covered faces, a search twice as long from another seed found one lower by over 0.1 eV for 29 (18%), by 1.12 eV at most, and only a higher one for 25. It found one for 1 of the 2 that had none.", "In 14 random cases with no spin in the narrower cells, VASP's r²SCAN+rVV10 gave the saddles' heights over their two ends within 0.008 eV of this program's on average (1.0% of their mean size), and 0.04 eV at worst."], "search": "The learned potential PET-MAD relaxed 40 starts, and then 16 changes to the lowest. Another learned potential relaxed the lowest again, with more starts. DFT relaxed 5 of the proposed structures.", "reaction": "CO(g) → CO*", "its_energy_eV": {"covered": {"rev-vdW-DF2": -0.54, "r²SCAN+rVV10": -0.59, "optB88-vdW": -0.62, "RPBE": -0.06, "range": "0.56 eV, 124% of their mean size (0.08 eV without RPBE)", "signs": "agree"}, "clean": {"rev-vdW-DF2": -1.77, "r²SCAN+rVV10": -1.87, "optB88-vdW": -1.72, "RPBE": -1.4}}, "rise_from_the_clean_face_eV": {"rev-vdW-DF2": 1.23, "r²SCAN+rVV10": 1.28, "optB88-vdW": 1.1, "RPBE": 1.34, "range": "0.24 eV, 19% of their mean size (0.18 eV without RPBE)", "signs": "agree"}, "in_rev-vdW-DF2": {"bonded": "C to 2 Si", "bonded_on_the_clean_face": "C to 1 Ru", "bonds_to_the_slab_Å": {"C1–Si(l)": [1.95, 2.0]}, "own_bonds_Å": {"C1–O2": 1.21}, "bader_charge_e": -1.16, "bader_charges_e": {"C1": -0.1, "O2": -1.06}, "work_function_eV": {"the_layer_alone": 4.31, "with_it": 4.77}, "wavenumbers_cm-1": "81 206 310 421 571 1636", "structure_Å": "C1 0.00 0.00 3.36; O2 -0.05 -0.11 4.57; Si(l) 1.49 0.42 2.18; Si(l) -1.66 -0.08 2.24"}, "notes_on_the_results": {"doubts": ["In rev-vdW-DF2 1 of 5 starts of CO* didn't stay as they were. The lowest of those moved an atom of the surface by 1.6 Å, 0.15 eV above the given state."]}, "run_times": ["a search for a fragment's layers with the learned potential PET-MAD (84 atoms): 1,604 s on 16 vCPUs (AMD EPYC).", "anneals by molecular dynamics, and relaxations with a learned potential, and not DFT (78 atoms): 102 s on one shared H100.", "relaxations with a learned potential, and not DFT, 2 runs (78 to 80 atoms): 2 to 15 s each on one shared H100.", "rev-vdW-DF2 relaxation of a slab in our DFT code, 10 runs (78 to 80 atoms): 53 to 162 s each on 16 vCPUs (AMD EPYC, Intel Xeon).", "rev-vdW-DF2 single point on a slab in our DFT code, with a search for lower electronic states, 4 runs (78 to 80 atoms): 32 to 235 s each on 16 vCPUs (AMD EPYC, Intel Xeon).", "a search for a fragment's poses with the learned potential PET-MAD (80 atoms): 151 s on 16 vCPUs (Intel Xeon).", "r²SCAN+rVV10 single point on a slab in our DFT code, with a search for lower electronic states, 2 runs (78 to 80 atoms): 114 to 130 s each on 16 vCPUs (AMD EPYC).", "optB88-vdW single point on a slab in our DFT code, with a search for lower electronic states, 2 runs (78 to 80 atoms): 37 to 53 s each on 16 vCPUs (AMD EPYC, Intel Xeon).", "RPBE single point on a slab in our DFT code, with a search for lower electronic states, 2 runs (78 to 80 atoms): 26 to 56 s each on 16 vCPUs (AMD EPYC, Intel Xeon).", "rev-vdW-DF2 force constants of an adsorbate by finite differences in our DFT code (80 atoms): 358 s on 16 vCPUs (Intel Xeon)."]}